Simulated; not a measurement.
{"formula": "LiCuVO4", "space_group": "Imma", "property": "magnetic ground state among collinear orders", "method": {"name": "r²SCAN", "program": "dft", "known_error": "On insulators without a U in our tests, it told rightly whether a magnet has a net moment or is an antiferromagnet in 124 of 135, missed measured ordered moments by 0.4 μB on average, and gave an order to 9 of 22 that really have none. Its competing phases and elements may have used one too. Put on one zero, their energies agreed within 0.13 meV per atom in nine of ten, but about one magnetic run in fifty ended in another state."}, "notes": ["The moments are spins alone, and a site's is that within a sphere whose radius is about 0.4 of its atom's shortest bond.", "A label such as O1 counts that element's sites, in the structure's order."], "caution": "Some of these results are doubtful; see the notes after them.", "values": {"magnetic_order": "antiferromagnetic", "kind_of_order_is_decided_in_this_method": true, "net_moment_μB_per_formula_unit": 0.0, "site_moments_μB": {"Cu": [0.67, -0.67], "O1": [0.12, -0.12, 0.0]}, "list_of_orders": [{"order": "the ground state's order (spins opposed in half of the Cu–Cu pairs at 2.87 Å, half at 5.21 Å and none at 5.64 Å)", "energy_meV_per_magnetic_atom": -3.6}, {"order": "spins opposed in half of the Cu–Cu pairs at 2.87 Å, half at 5.21 Å and all at 5.64 Å", "energy_meV_per_magnetic_atom": -3.4}, {"order": "parallel spins", "energy_meV_per_magnetic_atom": 0}, {"order": "spins opposed in none of the Cu–Cu pairs at 2.87 Å, half at 5.21 Å and all at 5.64 Å", "energy_meV_per_magnetic_atom": 0.2}, {"order": "spins opposed in all of the Cu–Cu pairs at 2.87 Å, half at 5.21 Å and all at 5.64 Å", "energy_meV_per_magnetic_atom": 8.0}]}, "measured": ["The measured magnetic order of its Cu atoms is antiferromagnetic, in an incommensurate planar spiral, by neutron diffraction, at low temperature (quoted by Büttgen et al., arXiv:0912.4376, 2009).", "The measured ordered moment of its Cu atoms is 0.31 μB, by neutron diffraction, on a single crystal (quoted by Büttgen et al., arXiv:cond-mat/0701083, 2007).", "A real order can be non-collinear, or repeat over a longer distance than any of the few arrangements that are calculated.", "An ordered moment that is measured by neutrons includes the orbital part, and in an antiferromagnet is lowered by zero-point fluctuations of the spins, while a calculated one is the spin within a sphere.", "Measured: saturation moment per atom 0.1643 μB (single crystal, in a saturating field, along c, 1.3 K, pulsed-field magnetisation)."], "structure": {"cell": {"a": 5.739, "b": 5.638, "c": 8.763}, "sites": [["Li", "4a", 0, 0, 0], ["Cu", "4c", 0.25, 0.25, 0.25], ["V", "4e", 0, 0.25, 0.6336], ["O", "8h", 0, 0.0134, 0.251], ["O", "8i", 0.2363, 0.25, 0.5231]], "relaxed_in": "r²SCAN", "starting_structure": "a calculated one from the Materials Project"}, "ground_state": {"method": "r²SCAN", "program": "dft", "energy_above_hull_meV_per_atom": 5}, "notes_on_the_results": {"notes": ["By their coarse meshes of k-points, the list's energies can be several meV off.", "The crystal's relaxation moved far from the starting structure.", "Learned potentials relaxed some other structures of this formula and put them higher, and DFT didn't calculate them, so one may still be lower.", "Spins are opposed in half of the Cu–Cu pairs at 2.87 Å. The spins form (101) layers 2.4 Å apart, two up and two down.", "This is the lowest state found from 14 collinear starts. The list's distances and energies, per Cu, are from rougher runs with fewer k-points, on the structure relaxed from parallel spins. With the full k-points, and relaxed only where that promised a gain, this state lies 3.6 meV per Cu below parallel spins. Relaxing this order promised next to no gain, so its structure is the one to which the parallel start relaxed. The list leaves out further states, from +0.5 up.", "Without a U, the gap in r²SCAN of a compound with moments on an open d shell can be several times too narrow."]}}